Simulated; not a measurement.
{"material": "amorphous SiO₂/largely crystalline HfO₂ with an oxide layer of 75% Mg and 25% Zr", "family": "dipole layers between amorphous silica and largely crystalline hafnia", "design": {"dopant": "Zr", "codopant": "Mg", "share": 75}, "added_cations_1e14_per_cm2": {"Mg": 5.44, "Zr": 1.81}, "method": "Learned potentials made this structure. NEP89 quenched the two films, and PET-MAD relaxed them, and then, with every mass set to 25 u, melted the middle of the stack at 5000 K, held it at 3200 K for 4.5 ps, cooled it to 1400 K in 9 ps and then to 100 K, and relaxed it. r²SCAN at 500 eV (PAW, Γ point, dipole correction) then relaxed it for up to 12 steps, towards 0.12 eV/Å. Atoms tagged 0 stayed where the potentials put them, and those tagged 2 moved as one body. The undoped stacks' and crystalline oxides' values were calculated beforehand in the DFT code, with the same PAW files. A threshold shift is the vacuum step of a blank, which is the same stack with a layer of HfO₂, less this stack's.", "check_against_measurements": "This method missed its check: for six elements, differences between mean shifts were 0.32 V off, where 0.25 was allowed and predicting no change gives 0.44. That supports a large change's direction, and not its size. The other quantities are unchecked. No measured shift was compared for Zr.", "limits": "There is no silicon channel, gate metal or fixed charge, and the layer was put at the interface by hand. The potentials have no explicit long-range electrostatics. PET-MAD's energies favour large dipoles more than r²SCAN's do, so it probably exaggerates differences between layers. The slab's free faces can set its gap. The melt's height is fixed by an assumed volume for each oxide, which the added thickness mostly repeats.", "note": "This is one small glass. Its step scatters from glass to glass by 0.6 to 1.2 V, depending on the layer, so only the mean of many is a prediction. A state's shares are as the DFT code divides it among the atoms, and another division would give other shares.", "zero_of_the_shifts": "The blank only adds HfO₂ to HfO₂, which should shift nothing, yet its vacuum step lies 0.26 ± 0.05 V from that of the stack with no layer, for an unknown cause. So the zero of these shifts is unsure by about that much, and those from the blank were mostly more negative than the measured ones. This layer's mean shift is negative from the blank and positive from the stack with no layer, so the calculation doesn't show which way it moves a threshold.", "threshold_shift_of_all_cells_V": {"mean": -0.155, "standard_error": 0.074, "cells": 128, "mean_from_the_stack_with_no_layer": 0.11}, "r2SCAN": {"vacuum_step_hafnia_less_silica_eV": -1.78, "slab_gap_eV": 4.081, "highest_filled_state_shares": {"Si": 0.05, "O": 0.94, "Hf": 0.0, "Mg": 0.01, "Zr": 0.0}, "lowest_empty_state_shares": {"Si": 0.01, "O": 0.36, "Hf": 0.32, "Mg": 0.01, "Zr": 0.3}, "threshold_shift_V": -0.152, "largest_force_left_eV_per_angstrom": 0.215, "dopants": {"Mg": {"effective_coordination_number": 4.11, "oxygen_bond_angstrom": 2.04, "share_of_its_oxygens_on_Si": 0.54, "share_of_its_oxygens_on_Hf": 0.54}, "Zr": {"effective_coordination_number": 5.13, "oxygen_bond_angstrom": 2.09, "share_of_its_oxygens_on_Si": 0.42, "share_of_its_oxygens_on_Hf": 0.67}}, "Si_O_Si_bridges": 42, "oxygens_on_one_Si": 12, "O_O_bonds": 0}, "structure_from_the_learned_potentials": {"cell_angstrom": [10.5, 10.5, 28.0], "elements": "Si O O O O Si Si O O O Si O Si O O Si Si O Si Si O O O O O O O Si O O Si O O O O O O O Si O Si Si O O Si O Si O O O O Si O O O O Si O O O Si O O Si O O Si O O Si Si Si O Hf Hf O O O O O O O O Hf O Hf O O O O O Hf O Hf O Hf O O O O O Hf Hf O O Hf Hf O O O O O Hf Hf O O O O Hf Hf O O O O Hf Hf O O O O Hf Hf O O Hf Hf O Hf Hf O O O Hf O Mg O O O O O O O O Mg O Zr Mg Mg O Zr Mg Mg", "tags": "000001011011011100101010101100101100001101100101011011011110000110100100221222121111112221212121122121112212111222111122122112111222222112212211111111111111111111", "positions_angstrom": [[2.89, 8.423, 5.609], [7.888, 6.806, 5.957], [8.286, 2.009, 6.935], [9.665, 8.575, 5.461], [4.387, 8.602, 5.034], [9.35, 4.808, 12.52], [6.776, 9.222, 8.49], [4.103, 3.48, 9.54], [2.514, 5.133, 10.622], [8.072, 8.752, 7.626], [8.906, 1.753, 12.24], [9.748, 5.504, 11.01], [1.938, 3.24, 6.676], [7.026, 10.367, 9.593], [0.612, 7.78, 12.448], [8.812, 5.028, 9.652], [1.843, 8.073, 8.15], [3.144, 2.26, 6.196], [0.661, 8.401, 13.865], [1.388, 6.0, 6.151], [5.912, 1.982, 10.408], [4.971, 0.527, 5.444], [8.306, 5.628, 13.486], [1.742, 9.541, 5.252], [9.387, 3.502, 9.476], [8.966, 5.626, 8.145], [7.342, 5.466, 10.141], [3.379, 7.331, 14.138], [0.643, 9.047, 7.609], [0.4, 2.81, 6.372], [10.404, 2.246, 9.777], [2.182, 4.626, 5.913], [3.897, 8.834, 13.74], [5.601, 3.909, 14.798], [7.006, 9.18, 5.199], [5.868, 2.868, 5.888], [1.496, 6.551, 7.682], [10.315, 5.756, 5.853], [6.488, 6.844, 10.572], [6.349, 7.868, 9.31], [8.16, 8.385, 6.032], [6.443, 0.542, 10.947], [7.522, 0.927, 12.088], [10.125, 0.452, 5.981], [8.85, 5.644, 6.522], [1.373, 2.719, 10.416], [0.329, 9.528, 6.071], [4.978, 6.254, 10.862], [4.987, 1.571, 7.947], [9.79, 1.357, 10.956], [7.147, 7.554, 11.808], [9.874, 1.693, 6.953], [1.938, 8.05, 9.714], [5.343, 10.172, 11.772], [2.157, 7.042, 5.174], [1.836, 7.598, 14.8], [5.222, 9.81, 13.387], [8.61, 3.363, 12.254], [6.502, 9.207, 14.084], [5.635, 9.435, 7.364], [4.702, 1.822, 6.355], [6.578, 3.609, 8.25], [3.113, 8.473, 7.226], [3.877, 5.408, 11.661], [9.644, 1.262, 13.559], [1.97, 3.516, 8.261], [2.513, 3.707, 9.754], [10.328, 1.296, 8.438], [8.047, 4.34, 6.058], [5.428, 2.698, 9.045], [7.188, 3.207, 6.78], [5.518, 9.542, 5.75], [3.482, 2.131, 21.139], [10.481, 0.66, 22.532], [2.643, 0.729, 14.848], [6.977, 2.13, 21.143], [5.227, 4.618, 22.909], [5.232, 7.059, 22.96], [5.204, 8.61, 19.247], [5.233, 9.867, 22.905], [4.966, 0.55, 18.508], [1.922, 0.628, 19.09], [8.734, 8.977, 19.188], [3.423, 9.729, 18.662], [7.307, 6.638, 15.902], [0.22, 4.935, 18.763], [10.478, 4.658, 20.952], [10.476, 7.382, 21.146], [10.487, 9.909, 20.948], [9.064, 3.717, 15.47], [1.734, 9.864, 22.903], [8.637, 7.736, 17.276], [3.479, 4.659, 20.953], [3.51, 4.589, 18.838], [10.48, 2.133, 21.146], [6.92, 4.844, 18.86], [1.655, 8.661, 19.276], [3.48, 7.379, 21.149], [8.728, 4.618, 22.907], [5.033, 5.752, 18.045], [6.984, 7.378, 21.14], [1.7, 2.003, 17.71], [0.72, 3.703, 15.044], [2.034, 5.874, 18.493], [1.734, 1.806, 22.955], [3.482, 0.66, 22.53], [7.361, 4.75, 15.157], [8.726, 7.062, 22.966], [3.535, 8.273, 17.202], [6.866, 8.942, 17.173], [8.793, 3.912, 19.128], [3.486, 9.904, 20.948], [6.98, 5.912, 22.536], [8.728, 3.248, 21.434], [5.304, 3.544, 19.365], [4.295, 6.601, 15.284], [2.731, 2.732, 14.509], [9.604, 8.546, 14.472], [6.979, 0.662, 22.534], [8.729, 8.498, 21.431], [10.209, 1.305, 18.199], [1.727, 4.614, 22.908], [8.734, 9.871, 22.899], [7.551, 6.636, 18.538], [8.777, 2.516, 17.297], [1.729, 8.495, 21.431], [2.898, 0.46, 16.758], [0.801, 1.599, 15.732], [10.11, 9.264, 16.978], [5.228, 1.811, 22.962], [5.229, 3.25, 21.434], [5.233, 8.496, 21.432], [1.724, 7.057, 22.961], [6.98, 9.908, 20.951], [10.475, 5.91, 22.537], [6.755, 10.112, 18.831], [1.75, 3.437, 19.325], [1.73, 3.248, 21.432], [3.477, 5.91, 22.539], [10.176, 6.44, 17.517], [8.728, 1.811, 22.961], [6.981, 4.656, 20.952], [0.109, 9.935, 18.851], [3.542, 3.224, 17.338], [1.232, 6.821, 10.959], [7.006, 3.789, 17.127], [1.907, 5.068, 15.72], [0.28, 3.599, 17.266], [3.209, 6.41, 12.807], [0.237, 4.525, 13.298], [7.37, 1.447, 18.39], [4.272, 4.016, 12.248], [4.546, 0.749, 13.979], [5.515, 2.286, 17.836], [1.201, 9.962, 14.148], [5.349, 7.489, 17.068], [4.659, 2.716, 13.509], [1.776, 6.851, 16.755], [8.361, 1.073, 16.012], [9.782, 0.118, 15.183], [3.773, 4.431, 15.51], [7.796, 7.793, 13.554]]}, "structure_after_r2SCAN": {"cell_angstrom": [10.5, 10.5, 28.0], "elements": "Si O O O O Si Si O O O Si O Si O O Si Si O Si Si O O O O O O O Si O O Si O O O O O O O Si O Si Si O O Si O Si O O O O Si O O O O Si O O O Si O O Si O O Si O O Si Si Si O Hf Hf O O O O O O O O Hf O Hf O O O O O Hf O Hf O Hf O O O O O Hf Hf O O Hf Hf O O O O O Hf Hf O O O O Hf Hf O O O O Hf Hf O O O O Hf Hf O O Hf Hf O Hf Hf O O O Hf O Mg O O O O O O O O Mg O Zr Mg Mg O Zr Mg Mg", "tags": "000001011011011100101010101100101100001101100101011011011110000110100100221222121111112221212121122121112212111222111122122112111222222112212211111111111111111111", "positions_angstrom": [[2.89, 8.423, 5.609], [7.888, 6.806, 5.957], [8.286, 2.009, 6.935], [9.665, 8.575, 5.461], [4.387, 8.602, 5.034], [9.605, 4.886, 12.361], [6.776, 9.222, 8.49], [4.096, 3.422, 9.627], [2.52, 5.108, 10.58], [8.072, 8.752, 7.626], [8.97, 1.847, 12.196], [9.917, 5.569, 10.854], [1.938, 3.24, 6.676], [7.096, 10.434, 9.524], [0.382, 7.898, 12.343], [8.879, 5.048, 9.631], [1.843, 8.073, 8.15], [3.144, 2.26, 6.196], [0.64, 8.554, 13.725], [1.388, 6.0, 6.151], [5.891, 1.988, 10.441], [4.971, 0.527, 5.444], [8.648, 5.761, 13.32], [1.742, 9.541, 5.252], [9.402, 3.506, 9.459], [8.966, 5.626, 8.145], [7.441, 5.497, 10.198], [3.38, 7.558, 13.78], [0.643, 9.047, 7.609], [0.4, 2.81, 6.372], [10.405, 2.243, 9.756], [2.182, 4.626, 5.913], [3.824, 9.115, 13.5], [6.016, 3.906, 14.459], [7.006, 9.18, 5.199], [5.868, 2.868, 5.888], [1.496, 6.551, 7.682], [10.315, 5.756, 5.853], [6.497, 6.82, 10.584], [6.419, 7.913, 9.381], [8.16, 8.385, 6.032], [6.557, 0.568, 10.905], [7.528, 1.095, 12.097], [10.125, 0.452, 5.981], [8.85, 5.644, 6.522], [1.368, 2.698, 10.415], [0.329, 9.528, 6.071], [4.995, 6.146, 10.614], [4.987, 1.571, 7.947], [9.754, 1.337, 10.895], [6.926, 7.463, 11.955], [9.874, 1.693, 6.953], [1.99, 8.066, 9.708], [5.588, 10.044, 11.702], [2.157, 7.042, 5.174], [1.903, 7.748, 14.528], [5.308, 9.845, 13.307], [8.765, 3.471, 12.175], [6.319, 9.015, 14.236], [5.635, 9.435, 7.364], [4.702, 1.822, 6.355], [6.578, 3.609, 8.25], [3.113, 8.473, 7.226], [3.845, 5.557, 11.536], [9.739, 1.376, 13.48], [1.97, 3.516, 8.261], [2.498, 3.683, 9.748], [10.328, 1.296, 8.438], [8.047, 4.34, 6.058], [5.426, 2.693, 9.042], [7.188, 3.207, 6.78], [5.518, 9.542, 5.75], [3.93, 2.503, 20.804], [10.93, 1.032, 22.198], [2.841, 0.811, 14.533], [7.426, 2.502, 20.809], [5.675, 4.99, 22.574], [5.681, 7.431, 22.625], [5.64, 9.044, 19.018], [5.682, 10.239, 22.57], [5.434, 0.8, 17.928], [2.421, 0.948, 18.775], [9.186, 9.318, 18.843], [3.912, 10.007, 18.285], [7.591, 6.748, 15.527], [0.645, 5.214, 18.416], [10.927, 5.03, 20.617], [10.924, 7.754, 20.812], [10.935, 10.281, 20.613], [9.427, 3.801, 15.223], [2.183, 10.236, 22.568], [9.149, 8.004, 16.932], [3.927, 5.031, 20.619], [3.995, 4.945, 18.43], [10.928, 2.505, 20.811], [7.354, 5.22, 18.529], [2.141, 8.971, 18.95], [3.928, 7.751, 20.815], [9.176, 4.99, 22.573], [5.553, 6.166, 17.615], [7.432, 7.75, 20.806], [2.181, 2.305, 17.404], [1.071, 3.816, 14.757], [2.461, 6.168, 18.126], [2.182, 2.178, 22.621], [3.931, 1.032, 22.196], [7.711, 4.785, 14.926], [9.174, 7.434, 22.632], [4.027, 8.581, 16.768], [7.321, 9.06, 16.86], [9.231, 4.155, 18.831], [3.934, 10.276, 20.614], [7.428, 6.284, 22.201], [9.176, 3.62, 21.1], [5.725, 3.901, 19.031], [4.454, 6.786, 14.722], [2.961, 2.771, 14.184], [9.671, 8.661, 14.537], [7.427, 1.034, 22.2], [9.178, 8.87, 21.097], [10.662, 1.576, 17.926], [2.176, 4.986, 22.573], [9.182, 10.243, 22.565], [8.383, 6.812, 18.305], [9.167, 2.742, 17.146], [2.178, 8.867, 21.097], [3.222, 0.67, 16.409], [1.092, 1.753, 15.482], [10.647, 9.489, 16.734], [5.676, 2.183, 22.627], [5.677, 3.622, 21.099], [5.681, 8.868, 21.098], [2.172, 7.429, 22.627], [7.429, 10.28, 20.616], [10.923, 6.282, 22.203], [7.194, 10.362, 18.476], [2.199, 3.781, 18.99], [2.179, 3.62, 21.097], [3.925, 6.282, 22.204], [10.673, 6.65, 17.028], [9.176, 2.183, 22.626], [7.429, 5.028, 20.618], [0.603, 10.24, 18.569], [3.955, 3.492, 17.028], [1.263, 6.9, 10.99], [7.401, 4.039, 16.871], [2.282, 5.22, 15.285], [0.712, 3.854, 16.947], [3.105, 6.788, 12.371], [0.546, 4.592, 13.0], [7.782, 1.761, 18.274], [4.265, 4.436, 12.571], [4.831, 0.87, 13.763], [5.946, 2.605, 17.508], [1.261, 10.083, 13.897], [5.758, 7.806, 16.256], [5.08, 2.768, 13.134], [2.085, 6.968, 16.381], [8.596, 1.223, 15.95], [10.06, 0.333, 15.139], [4.087, 4.653, 14.706], [7.876, 7.708, 13.584]]}, "run_times": ["melt and quench of 2 cells with the learned potential PET-MAD, 64 runs (162 atoms): 2,016 to 4,498 s each on 4 vCPUs (AMD EPYC, Intel Xeon).", "r²SCAN relaxation, 128 runs (162 atoms): 100 to 1,011 s each on 16 vCPUs (AMD EPYC, Intel Xeon).", "HSE06 single point, 4 runs (162 atoms): 415 to 846 s each on 16 vCPUs (AMD EPYC, Intel Xeon)."]}